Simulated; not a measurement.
{"formula": "NaNiNpS3", "space_group": "Cmcm", "property": "Mössbauer parameters", "of": {"nucleus": "237Np"}, "method": {"name": "r²SCAN", "program": "dft", "known_error": "In our tests its isomer shifts missed 6 measured ones by 6 mm/s on average, of a range of 92."}, "notes": ["The parameters are for atoms at rest. They are calculated with harder PAW data than usual. Velocities are for the γ ray of 59.54 keV. The coupling is eQVzz, for the ground level's tabulated quadrupole moment Q of +3886 mb (Stone, IAEA, INDC(NDS)-0833, 2021).", "The isomer shift is against NpAl₂, from the density at the nucleus by a straight line that is fitted to the measured shifts of 6 sites. So few sites, of which only one is in a metal, make the known error itself unsure. The one of Np(VI) was missed by 16 mm/s when it was left out of the fit. We haven't compared this nucleus's calculated couplings with measured ones.", "Spin–orbit coupling is left out, which can move the gradients at and beside Np. In our tests it moved some heavy elements' by next to nothing, and Bi's in Bi₂Se₃ by over half.", "The gradients are those of the magnetic state, whose order, uneven filling of the orbitals or slight distortion can give a site a gradient or an asymmetry that the structure's symmetry forbids.", "The remaining notes are on the crystal's structure and ground state.", "A partly filled 5f shell has several states in r²SCAN, and a calculation can end in one that is up to 0.1 eV per atom above the lowest, with another gap and another ranking of the magnetic orders.", "The ground state's moments on neptunium are the spins alone, without the orbital moments that spin–orbit coupling brings. The real moments on neptunium, and their order, may be quite different, or they may vanish.", "r²SCAN puts the filled 5f levels of neptunium too high and the empty ones too low, which can close a gap, and then makes its magnetic order unreliable.", "Without a U, r²SCAN can turn an insulating sulfide or selenide with moments into a metal, as r²SCAN did GaV₄S₈ in our tests, though most such metals had no gap in HSE06 either.", "r²SCAN can give a metal moments that are too large, or that the real one lacks, and can choose the wrong order."], "caution": "The crystal's structure or ground state is in some doubt; see the notes after the results.", "values": {"sites": {"Np": {"isomer_shift_mm_per_s": 5, "quadrupole_coupling_mm_per_s": null}}}, "structure": {"cell": {"a": 3.922, "b": 12.638, "c": 10.322}, "sites": [["Na", "4c", 0, 0.2477, 0.25], ["Ni", "4c", 0, 0.52, 0.25], ["Np", "4a", 0, 0, 0], ["S", "4c", 0, 0.9277, 0.25], ["S", "8f", 0, 0.3668, 0.5795]], "relaxed_in": "r²SCAN", "starting_structure": "a calculated one from the Open Quantum Materials Database"}, "ground_state": {"method": "r²SCAN", "program": "dft", "energy_above_hull_meV_per_atom": 51, "magnetic_order": "ferrimagnetic", "kind_of_order_is_decided_in_this_method": false}, "notes_on_the_results": {"notes": ["At Np the calculation gives a quadrupole coupling eQVzz of −31.67 mm/s, from Vzz = −16.2 along a and η = 0.82, with Vzz in 10²¹ V/m².", "No quadrupole coupling is given as a value, since the f shell may be partly filled, and this calculation can't be relied on for which of its orbitals are filled.", "No hyperfine field is given, since at Np it usually comes mostly from the 5f electrons' orbital moment, which needs spin–orbit coupling.", "The remaining notes are on the crystal's structure and ground state.", "The magnetic order is undecided, since the lowest states are too close to rank with confidence."]}, "run_times": {"this_property": ["r²SCAN single point with electric field gradients, with its SCF unconverged, 2 runs (12 atoms, spin-polarised, 800 eV cutoff): 9.6 min (800 k-points) and 12 min (432 k-points) on 16 vCPUs (Intel Xeon).", "r²SCAN single point with electric field gradients, 2 runs (12 atoms, spin-polarised, 800 eV cutoff): 1.9 min (432 k-points) and 7.3 min (800 k-points) on 16 vCPUs.", "Together these used 8.3 vCPU-hours."]}}